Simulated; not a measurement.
{"formula": "MnAu4In", "space_group": "P4/mmm", "property": "magnetic ground state among collinear orders", "method": {"name": "r²SCAN", "program": "dft", "known_error": "On metals of V to Ni other than oxides and halides in our tests, it told rightly whether a magnet has a net moment or is an antiferromagnet in 82 of 96, made strong magnets' net moments 14% too large on average, and gave moments to 13 of 22 that have no magnetic order. Its competing phases and elements may have used any of our builds. Put on one zero, their energies agreed within 0.13 meV per atom in nine of ten, but about one magnetic run in fifty ended in another state."}, "notes": ["The moments are spins alone, and a site's is that within a sphere whose radius is about 0.4 of its atom's shortest bond.", "A label such as Au2 counts that element's sites, in the structure's order.", "The values with spin–orbit coupling rest on a further run, with no atom moved and the spins started along c. All the others leave it out.", "Plain r²SCAN's moments in the antiferromagnetic metals that we tested were about right where the measured ones are large, but 1 to 2 μB too high where those are about 2 μB or less. Plain r²SCAN also gives moments, small or large, to many metals that have no magnetic order."], "caution": "Some of these results are doubtful; see the notes after them.", "values": {"magnetic_order": "antiferromagnetic", "kind_of_order_is_decided_in_this_method": true, "net_moment_μB_per_formula_unit": 0.0, "site_moments_μB": {"Mn": [4.27, -4.27], "Au2": [0.05, -0.05]}, "with_spin_orbit": {"sizes_of_spin_moments_μB": {"Mn": 4.26}}, "without_it_on_the_same_k_points": {"sizes_of_spin_moments_μB": {"Mn": 4.27}}, "list_of_orders": [{"order": "the ground state's order (spins opposed in none of the Mn–Mn pairs at 3.49 Å, none at 4.94 Å and all at 8.83 Å)", "energy_meV_per_magnetic_atom": -4.9}, {"order": "spins opposed in none of the Mn–Mn pairs at 3.49 Å, none at 4.94 Å and half at 8.83 Å", "energy_meV_per_magnetic_atom": -0.9}, {"order": "parallel spins", "energy_meV_per_magnetic_atom": 0}, {"order": "spins opposed in all of the Mn–Mn pairs at 3.49 Å, none at 4.94 Å and all at 8.83 Å", "energy_meV_per_magnetic_atom": 26}]}, "structure": {"cell": {"a": 3.541, "c": 8.624}, "sites": [["Mn", "1a", 0, 0, 0], ["Au", "2g", 0, 0, 0.3276], ["Au", "2h", 0.5, 0.5, 0.1584], ["In", "1d", 0.5, 0.5, 0.5]], "relaxed_in": "r²SCAN", "starting_structure": "a calculated one from the Alexandria database"}, "ground_state": {"method": "r²SCAN", "program": "dft", "energy_above_hull_meV_per_atom": 38}, "notes_on_the_results": {"notes": ["By their coarse meshes of k-points, the list's energies can be several meV off.", "Spins are parallel out to 7.92 Å, and opposed in all of the Mn–Mn pairs at 8.62 Å and in all at 9.32 Å. The spins form alternating (001) layers, 8.6 Å apart.", "This is the lowest state found from nine collinear starts. The list's distances and energies, per Mn, are from rougher runs with fewer k-points, on the structure relaxed from parallel spins. With the two compared states relaxed and with the full k-points, this state lies 38 meV per Mn below parallel spins. The list leaves out further states, from +27 up.", "This order ends lower than in the list, after a relaxation that strains the crystal by up to 2.4%."]}}